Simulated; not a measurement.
{"formula": "NaCrS2", "space_group": "R-3m", "property": "orbital make-up of the electronic states", "method": {"name": "r²SCAN, with Löwdin's projections of the states", "program": "our DFT code", "known_error": "In our tests on 61 crystals, our DFT code and VASP agreed within 0.05 eV on a centre and 1 point on a share nine times in ten, but another choice of orbitals often changes a share by 10 to 60% of itself, and typically moves a centre by 0.1 eV, or by 0.3 for an early metal's d and 0.7 for a metal's p."}, "notes": ["Our DFT code projects the states on free atoms' orbitals, made orthogonal by Löwdin's method, and our own script averages over energy, so counts and shares are approximate.", "A shell's centre is the mean energy of the middle 80% of its filled states, over all its element's atoms, and its marks are the means around their 10% and 90% points. Its count includes its share of the bonds, so a formally empty shell has one too.", "Energies are from the valence-band top, and states are counted down to −17 eV. A shell may have gaps between its marks, so its centre is a mean and needn't be a level. Weight in a distant band can pull a mark far out, and the centre too.", "The shares of the highest filled and the lowest empty state are means over any states that are degenerate with them. Those within 0.3 eV can differ, since a flatter band nearby can outweigh that state.", "The rest of the states lies in shells that aren't named, such as most elements' outer s, or in no orbital, as between the atoms. Most metals' empty p shells aren't projected on, so their neighbours' counts and shares take in part of that weight.", "The remaining notes are on the crystal's structure and ground state.", "r²SCAN can choose the wrong magnetic order, or give one to a crystal that really has none."], "caution": "The crystal's structure or ground state is in some doubt; see the notes after the results.", "structure": {"cell": {"a": 3.578, "c": 19.336}, "sites": [["Na", "3a", 0, 0, 0], ["Cr", "3b", 0, 0, 0.5], ["S", "6c", 0, 0, 0.2336]], "relaxed_in": "r²SCAN", "starting_structure": "a measured one from the Crystallography Open Database"}, "values": {"filled_shells": {"Cr 3d": {"electrons_per_atom": 4.7, "centre_eV": -1.89, "lower_mark_eV": -4.9, "upper_mark_eV": -0.5}, "S 3p": {"electrons_per_atom": 4.9, "centre_eV": -2.55, "lower_mark_eV": -4.3, "upper_mark_eV": -0.7}}, "shares_within_0.3_eV_of_the_valence_band_top_percent": {"S 3p": 64, "Cr 3d": 33, "the rest": 3}, "shares_within_0.3_eV_of_the_conduction_band_bottom_percent": {"Cr 3d": 56, "S 3p": 28, "the rest": 16}, "shares_of_the_highest_filled_state_percent": {"S 3p": 60, "Cr 3d": 38, "the rest": 2}, "shares_of_the_lowest_empty_state_percent": {"Cr 3d": 57, "S 3p": 25, "the rest": 17}, "other_spins_edge_below_the_valence_band_top_eV": 0.1, "other_spins_edge_above_the_conduction_band_bottom_eV": 0.29, "top_and_bottom_have_opposite_spins": false}, "ground_state": {"method": "r²SCAN", "program": "our DFT code", "energy_above_hull_meV_per_atom": 0, "magnetic_order": "ferromagnetic", "kind_of_order_is_decided_in_this_method": false}, "notes_on_the_results": {"notes": ["The remaining notes are on the crystal's structure and ground state.", "The magnetic order is undecided, since the lowest states are too close to rank with confidence.", "The gap depends on the order: in r²SCAN and on the same k-points, another state, with opposed spins and no net moment, has a gap that is 0.19 eV wider.", "Without a U, the gap in r²SCAN of a compound with moments on an open d shell can be several times too narrow."]}, "run_times": {"this_property": ["Our DFT code, r²SCAN single point with density of states (4 atoms, 8×8×8 k-mesh, 18×18×18 k-mesh for the density of states, spin-polarised): 13 s on 16 vCPUs (AMD EPYC)."]}}